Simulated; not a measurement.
{"formula": "HfIrCu", "space_group": "Cmcm", "property": "electric field gradients and quadrupole couplings", "method": {"name": "r²SCAN", "program": "dft", "known_error": "These runs use's own PAW data, which differ from the ground state's."}, "notes": ["The gradients are for atoms at rest. Vzz is the tensor's principal value of largest size. A coupling is the size of eQVzz/h, for the isotope's tabulated quadrupole moment Q (Stone, IAEA, INDC(NDS)-0833, 2021).", "Spin–orbit coupling is left out, which can move the gradients at and beside Hf and Ir. In our tests it moved some heavy elements' by next to nothing, and Bi's in Bi₂Se₃ by over half."], "caution": "Some of these results are doubtful; see the notes after them.", "structure": {"cell": {"a": 4.196, "b": 9.092, "c": 5.051}, "sites": [["Hf", "4c", 0, 0.2877, 0.25], ["Ir", "4c", 0, 0.5996, 0.25], ["Cu", "4a", 0, 0, 0]], "relaxed_in": "r²SCAN", "starting_structure": "a calculated one from the Alexandria database"}, "values": {"sites": {"Hf": {"Vzz_1e21_V_per_m2": 14.3, "asymmetry": 0.27, "isotope": "177Hf", "quadrupole_coupling_size_MHz": 1164, "highest_NQR_line_MHz": 248}, "Ir": {"Vzz_1e21_V_per_m2": -9.33, "asymmetry": 0.0, "Vzz_axis": "along a", "isotope": "191Ir", "quadrupole_coupling_size_MHz": 184, "highest_NQR_line_MHz": 92.0}, "Cu": {"Vzz_1e21_V_per_m2": 4.86, "asymmetry": 0.1, "isotope": "63Cu", "quadrupole_coupling_size_MHz": 25.8, "highest_NQR_line_MHz": 12.9}}}, "ground_state": {"method": "r²SCAN", "program": "dft", "energy_above_hull_meV_per_atom": 27, "magnetic_order": "none"}, "notes_on_the_results": {"notes": ["By Löwdin's projections in the DFT code, Ir's d orbitals hold 8.13 electrons, and dxy + dx²−y² − (dxz + dyz)/2 − dz² is +0.02, with z along the axis of Vzz. These counts move charge from anions to cations, so they compare only between sites with like neighbours, and to about 0.03 electron. A positive imbalance makes Vzz more positive, but uneven p orbitals, which aren't counted, often outweigh it.", "The gradient at Ir is less sure than the known error says.", "At Hf and Cu, a coarser mesh of k-points may change the gradient by up to a quarter, or by 0.04 × 10²¹ V/m² where it is small."]}, "run_times": {"this_property": ["r²SCAN single point with electric field gradients (6 atoms, 3,888 k-points): 4.0 min on 4 vCPUs (Intel Xeon).", "r²SCAN single point with electric field gradients on a coarser k-mesh as a check (6 atoms, 1,920 k-points): 98 s on 4 vCPUs (Intel Xeon).", "r²SCAN single point (6 atoms, 960 k-points): 37 s on 4 vCPUs (AMD EPYC).", "Together these used 25 vCPU-minutes."]}}